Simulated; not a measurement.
{"formula": "La2O2Se", "space_group": "I4/mmm", "property": "elastic stiffness", "method": {"name": "r²SCAN, from the stresses under strains of about 1% with the atoms relaxed, at 0 K", "program": "dft", "known_error": "In our tests of r²SCAN on semiconductors and insulators without moments, the bulk modulus was typically 6% from the measured one (167 crystals), and the shear modulus 4%, mostly too high (57)."}, "notes": ["The constants are the independent ones, in Voigt's notation, with x along a and y in the plane of a and b.", "The first three moduli are a polycrystal's, as Hill's means of Reuss's and Voigt's bounds, and they give the sound speeds and the Debye temperature. The hydrostatic bulk modulus is a single crystal's, in the limit of zero pressure. The minimum conductivity is Cahill's estimate of what vibrations alone would carry in the same solid fully disordered, at high temperature, and isn't the crystal's.", "An elastically stable crystal can still have unstable vibrations.", "The remaining notes are on the crystal's structure and ground state.", "The gap in r²SCAN is typically 20 to 30% too narrow, by our tests."], "caution": "Some of these results are doubtful; see the notes after them.", "structure": {"cell": {"a": 4.024, "c": 12.777}, "sites": [["La", "4e", 0, 0, 0.3473], ["O", "4d", 0, 0.5, 0.25], ["Se", "2a", 0, 0, 0]], "relaxed_in": "r²SCAN", "starting_structure": "a calculated one from the Alexandria database"}, "values": {"bulk_modulus_GPa": 75.0, "shear_modulus_GPa": 27.9, "young_modulus_GPa": 74.6, "poisson_ratio": 0.33, "elastically_stable": true, "elastic_constants_GPa": {"C11": 167, "C12": 39.3, "C13": 37.5, "C33": 120, "C44": 9.6, "C66": 52.0}, "density_g_per_cm3": 6.24, "hydrostatic_bulk_modulus_GPa": 74.1, "bulk_modulus_bounds_GPa": [74.1, 75.9], "shear_modulus_bounds_GPa": [19.0, 36.9], "universal_anisotropy_index": 4.8, "bulk_over_shear_modulus": 2.68, "young_moduli_along_x_y_z_GPa": [151, 151, 106], "linear_compressibilities_along_x_y_z_per_TPa": [3.75, 3.75, 5.98], "longitudinal_sound_speed_km_per_s": 4.24, "transverse_sound_speed_km_per_s": 2.12, "mean_sound_speed_km_per_s": 2.37, "debye_temperature_K": 257, "minimum_lattice_thermal_conductivity_W_per_m_K": 0.63}, "ground_state": {"method": "r²SCAN", "program": "dft", "energy_above_hull_meV_per_atom": 0, "magnetic_order": "none"}, "notes_on_the_results": {"notes": ["The crystal is so anisotropic that its polycrystal's shear modulus, and what follows from that, is only a rough guide."]}, "run_times": {"this_property": ["r²SCAN relaxation in a fixed cell for the elastic constants, 5 runs (5 atoms, 200 k-points): from 7 s (1 step) to 17 s (4 steps) on 4 vCPUs (AMD EPYC), summing to 64 s."]}}